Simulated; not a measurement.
{"formula": "TiCr", "space_group": "P6_3/mmc", "property": "electric field gradients and quadrupole couplings", "method": {"name": "r²SCAN", "program": "dft", "known_error": "In our tests on 74 crystals, none a known magnet or with a U, 83 quadrupole couplings lay typically 10% from the measured ones, but small ones can be far off, and in four salts with nearly degenerate d orbitals Fe's Mössbauer splittings were mostly 1.6 to 3 times too large."}, "notes": ["The gradients are for atoms at rest. Vzz is the tensor's principal value of largest size. A coupling is the size of eQVzz/h, for the isotope's tabulated quadrupole moment Q (Stone, IAEA, INDC(NDS)-0833, 2021). A site's number counts its element's sites in the structure's order.", "The remaining notes are on the crystal's structure and ground state.", "r²SCAN puts the magnetic metals Cr, Fe and Co too low in energy beside many of their compounds, so one that has been made can seem unstable, most of all where that element is among its competing phases.", "r²SCAN can give a metal moments that are too large, or that the real one lacks, and can choose the wrong order."], "caution": "Some of these results are doubtful; see the notes after them.", "values": {"sites": {"Ti1": {"Vzz_1e21_V_per_m2": 2.9, "asymmetry": 0.13, "Vzz_axis": "at 23° to its shortest bond (to Cr)", "isotope": "49Ti", "quadrupole_coupling_size_MHz": 17.3, "highest_NQR_line_MHz": 3.71}, "Ti2": {"Vzz_1e21_V_per_m2": 1.4, "asymmetry": 0.07, "Vzz_axis": "towards a neighbouring Ti", "isotope": "49Ti", "quadrupole_coupling_size_MHz": 8.39, "highest_NQR_line_MHz": 1.8}, "Cr": {"Vzz_1e21_V_per_m2": 1.86, "asymmetry": 0.48, "isotope": "53Cr", "quadrupole_coupling_size_MHz": 6.73, "highest_NQR_line_MHz": 3.49}}}, "structure": {"cell": {"a": 5.07, "c": 8.153}, "sites": [["Ti", "2a", 0, 0, 0], ["Ti", "4f", "1/3", "2/3", 0.0624], ["Cr", "6h", 0.8249, 0.6498, 0.25]], "relaxed_in": "r²SCAN", "starting_structure": "a calculated one from the Open Quantum Materials Database"}, "ground_state": {"method": "r²SCAN", "program": "dft", "energy_above_hull_meV_per_atom": 159, "magnetic_order": "antiferromagnetic"}, "notes_on_the_results": {"notes": ["At Cr, a coarser mesh of k-points may change the gradient by up to a quarter, or by 0.04 × 10²¹ V/m² where it is small.", "The gradients are those of the magnetic state, whose order, uneven filling of the orbitals or slight distortion can give a site a gradient or an asymmetry that the structure's symmetry forbids. Where it makes a site's atoms differ, the largest is given. Vzz runs from −1.52 to +1.86 at Cr. An NQR line leaves out the hyperfine field of that order, which would split it.", "The remaining notes are on the crystal's structure and ground state.", "A non-collinear magnetic order, of which none was calculated, is likely to be lower.", "In its magnetic order, a distortion strains the crystal by up to 0.7% and shifts atoms by up to 0.07 Å, which is averaged out in the structure that is given."]}, "run_times": {"this_property": ["r²SCAN single point with electric field gradients, 2 runs (12 atoms, spin-polarised): 1.8 min (500 k-points) and 4.3 min (1,024 k-points) on 16 vCPUs (Intel Xeon)."]}}